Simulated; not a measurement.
{"property": "core-level binding energies and their shifts (XPS)", "surface": "β-Si₃N₄(0001) with 6.0 NH₂ and 6.0 NH per nm²", "species": "What this step leaves on the surface.", "step": "First ligand exchange, on β-Si₃N₄(0001) with 6.0 NH₂ and 6.0 NH per nm²: SiH₂(NEt₂)₂ binds at N–H and loses NEt₂ as HNEt₂", "equation": "N–H* + SiH₂(NEt₂)₂ → N–SiH₂(NEt₂)* + HNEt₂", "notation": "A star marks what is bound to the surface. NEt₂ is diethylamido.", "molecules": ["SiH₂(NEt₂)₂, bis(diethylamino)silane (BDEAS)", "HNEt₂, diethylamine"], "structure_from": "r²SCAN+rVV10 in our DFT code relaxed it, after a search with a learned potential. In that functional the step's energy is -0.53 eV, where a negative one is downhill. That doesn't show that the step occurs, and the product may have lower forms.", "series": ["Core levels after a step on several surfaces: SiH₂(NEt₂)₂ binds at X–H and loses NEt₂ as HNEt₂, changing the surface", "Core levels after a step on β-Si₃N₄(0001) with 6.0 NH₂ and 6.0 NH per nm²: SiH₂L₂ binds at N–H and loses L as HL, changing the ligand L", "Core levels after a step on β-Si₃N₄(0001) with 6.0 NH₂ and 6.0 NH per nm²: a precursor of Si binds at N–H and loses NEt₂ as HNEt₂, changing the rest of the precursor", "Core levels after a step on β-Si₃N₄(0001) with 6.0 NH₂ and 6.0 NH per nm²: SiH₂(NEt₂)₂ binds at N–H and loses L as HL, changing which ligand L reacts", "Core levels after a step on β-Si₃N₄(0001) with 6.0 NH₂ and 6.0 NH per nm²: SiH₂(NEt₂)₂ loses one NEt₂ after another, the first as it arrives from the gas, changing the number of ligands already lost"], "slab": "The slab was cut from the bulk crystal, with five atomic planes. Its lowest layers are held at the bulk's places, and their cut bonds are capped with H. Its top was annealed with the learned potential PET-MAD-S 1.6, and r²SCAN+rVV10 then chose among several forms. Here its cell has 46 Si, 70 N, 56 H and 4 C in all, on 1.50 nm², which makes 0.67 of the added species per nm². The crystal's own narrow channels run straight through the slab, to its held back.", "definition": "A binding energy is the energy that takes one electron out of that atom's core shell, with the other electrons relaxed and the nuclei held, as in the main line of an X-ray photoelectron spectrum (XPS). It counts from the clean face's vacuum level, with the substrate's own lines held where they are on the clean face, as spectra are aligned in practice. A measured spectrum counts from the sample's Fermi level, and so lies several eV lower, so it's the distances between the lines here, the substrate's included, that compare with one. A shift is this line less the other, so that a positive one is a higher binding energy. Its initial-state part is the change in the depth of the shell's Kohn–Sham level without a hole, and its final-state part is the rest, which is negative where the hole is better screened. Satellites, multiplets and vibrations are left out.", "method": "Plane-wave PAW DFT in VASP 6.6.1, in r²SCAN, HSE06 and PBEsol, all on that one structure, with a cutoff of 450 eV, real-space projectors, Gaussian smearing of 0.05 eV, the Γ point, and the Coulomb kernel cut off across the vacuum. The PAW files are Si_GW, N_GW, H and C. Each energy is the difference of two self-consistent total energies, with and without the hole (ΔSCF). The hole is spherical and has no spin, and the rest of the core is frozen. The runs have no spin. The electron leaves the slab. Our own classical correction turns the thin slab, with a hole in every cell, into a thick solid with one hole. It treats the hole as a charge in a layered dielectric (after Komsa and Pasquarello, Phys. Rev. Lett. 110, 095505, 2013), whose permittivity is the slab's own answer to a field in r²SCAN. With a hole the bands' fillings are held, with few or no empty bands, so VASP's warnings of too few bands and of their order are expected. The energy is minimised until a step gains under 3 meV, or for at most 16 steps (twice, if those still gain over 30), in PBEsol from the ground state's orbitals, and then in each other functional from the last one's. That aims at the state which grows out of the ground state, though where the hole pulls an empty level down, electrons can drift into it. Charges are Bader's, from critic2, and count the hole's own. They're only a rough guide to a shift, since a hole makes its atom's basin swell, and the border between two atoms of one element moves easily. So a species' gain of Bader electrons overstates what the hole draws from the slab, most of all where its atom is bonded to the surface. A bond here is a distance within about 0.4 Å of the sum of two covalent radii. For H that is 0.3 Å, so a line's fragment may be named without an H that bridges to the surface.", "scale": "The calculation gives only differences, so each functional is made to match one measured line of each element, which no shift depends on: Si 2p3/2 at 107.1 eV in SiH4 gas (our estimate from the 107.3 eV that Ozaki et al., 2016 give for Si 2p, which we take for the doublet's centre); N 1s at 405.52 eV in NH3 gas (as given by Jana and Herbert, 2023); C 1s at 290.84 eV in CH4 gas (as given by Wang and Chong, 2025).", "known_errors": "Our lab check was on OH, water and small molecules on oxides, half of them on TiO₂. r²SCAN missed 14 measured shifts between two lines of one element in one sample by 0.30 eV on average, or 11% of their mean size (HSE06 by 0.31 eV and PBEsol by 0.29 eV), and by 1.1 at most, and had the right sign in 14 of the 14 of 0.2 eV or more. It missed 4 distances between lines of unlike elements by 0.34 eV on average, or 0.16% (HSE06 by 0.26 eV and PBEsol by 0.53 eV), and by 0.5 at most. That met our own marks. It had no case like this one, with such a species on this sort of substrate, so these values' errors may be larger. On the molecules by which we chose the PAW files, r²SCAN's shifts differed on average from those of all-electron PySCF, whose whole core relaxes, by 0.18 eV for Si (7%; 6 molecules; 0.11 eV in the final-state part alone), 0.04 eV for N (1%; 8 molecules; 0.02 eV in the final-state part alone) and 0.05 eV for C (1%; 10 molecules; 0.03 eV in the final-state part alone). In tests on a few insulators and semiconductors, a line moved by 0.03 eV on average and 0.16 at most with the holes twice as far apart, at the same coverage (21 holes, in PBEsol); by 0.03 eV on average and 0.10 at most with a thicker slab (9 holes, in PBEsol); by 0.01 eV on average and 0.08 at most with a finer k-mesh (15 holes, in PBEsol); by 0.03 eV on average and 0.13 at most with a cutoff of 600 eV and exact projectors (9 holes, in r²SCAN). Between our thin slabs of one compound, the distance of the substrate's own lines from each other varies by up to about 0.4 eV (0.7 in SrTiO₃). No shift of a surface species from a free molecule was checked against measurements, and such a one also has the error of the face's vacuum level. The lines are for this coverage, and include the field of the species in the other cells. In three PBEsol tests outside metals, a quarter of the coverage moved a line by 0.14 to 0.37 eV, or 14 to 27% of the species' change to the vacuum level. A line also depends on its structure: bonds 0.02 Å shorter moved one molecule's Hf 4f by 0.22 eV.", "substrate": {"about": "Its own lines are of a hole on one atom near the clean slab's middle, which is only 4 Å under its outermost atoms, moved by their initial-state shifts to the mean of that element's atoms there.", "binding_energy_eV": {"Si 2p3/2": {"r²SCAN": 104.67, "HSE06": 104.68, "PBEsol": 104.55}, "N 1s": {"r²SCAN": 400.42, "HSE06": 400.44, "PBEsol": 400.55}}, "standard_deviation_of_those_atoms'_levels_in_r²SCAN_eV": {"Si": 0.05, "N": 0.1}, "electronic_permittivity_in_the_slab's_middle_in_r²SCAN": 4.1, "change_of_the_vacuum_level_from_the_clean_face's_in_r²SCAN_eV": 0.12}, "lines": [{"line": "Si 2p3/2", "atom": "Si1", "which_is": "Si in C4H12NSi, bonded to 2 H and N, and to N of the surface", "atoms_like_it_with_itself": 1, "bond_lengths_ang": {"H": [1.49, 1.5], "N": [1.73], "surface N": [1.7]}, "height_over_the_clean_face's_outermost_heavy_atom_ang": 1.6, "binding_energy_eV": {"r²SCAN": 105.02, "HSE06": 105.05, "PBEsol": 104.93}, "shifts": [{"from": "the substrate's own line", "eV": {"r²SCAN": 0.35, "HSE06": 0.38, "PBEsol": 0.38}, "initial-state_part_in_r²SCAN_eV": -0.08, "final-state_part_in_r²SCAN_eV": 0.43}, {"from": "free SiH2(NEt2)2's Si bonded to 2 H and 2 N", "eV": {"r²SCAN": -1.1, "HSE06": -1.11, "PBEsol": -1.13}, "initial-state_part_in_r²SCAN_eV": -0.19, "final-state_part_in_r²SCAN_eV": -0.91}], "in_r²SCAN": {"bader_charge_without_and_with_the_hole_e": [2.87, 2.47], "species'_gain_of_bader_electrons_with_the_hole": 0.33, "correction_for_the_hole's_images_already_included_eV": 2.36}}, {"line": "N 1s", "atom": "N2", "which_is": "N in C4H12NSi, bonded to 2 C and Si", "atoms_like_it_with_itself": 1, "bond_lengths_ang": {"C": [1.46, 1.46], "Si": [1.73]}, "height_over_the_clean_face's_outermost_heavy_atom_ang": 2.3, "binding_energy_eV": {"r²SCAN": 402.53, "HSE06": 402.55, "PBEsol": 402.65}, "shifts": [{"from": "the substrate's own line", "eV": {"r²SCAN": 2.11, "HSE06": 2.12, "PBEsol": 2.1}, "initial-state_part_in_r²SCAN_eV": 1.43, "final-state_part_in_r²SCAN_eV": 0.68}, {"from": "free SiH2(NEt2)2's N bonded to 2 C and Si", "eV": {"r²SCAN": -1.01, "HSE06": -1.02, "PBEsol": -1.05}, "initial-state_part_in_r²SCAN_eV": -0.19, "final-state_part_in_r²SCAN_eV": -0.82}], "in_r²SCAN": {"bader_charge_without_and_with_the_hole_e": [-1.54, -1.33], "species'_gain_of_bader_electrons_with_the_hole": 0.12, "correction_for_the_hole's_images_already_included_eV": 2.48}}, {"line": "C 1s", "atom": "C3", "which_is": "C in C4H12NSi, bonded to 2 H, N and C", "atoms_like_it_with_itself": 2, "bond_lengths_ang": {"H": [1.09, 1.1], "N": [1.46], "C": [1.53]}, "height_over_the_clean_face's_outermost_heavy_atom_ang": 2.4, "binding_energy_eV": {"r²SCAN": 289.96, "HSE06": 289.99, "PBEsol": 289.95}, "shifts": [{"from": "free SiH2(NEt2)2's C bonded to 2 H, N and C", "eV": {"r²SCAN": -1.2, "HSE06": -1.21, "PBEsol": -1.24}, "initial-state_part_in_r²SCAN_eV": -0.31, "final-state_part_in_r²SCAN_eV": -0.89}], "in_r²SCAN": {"bader_charge_without_and_with_the_hole_e": [0.37, -0.76], "species'_gain_of_bader_electrons_with_the_hole": 0.08, "range_of_the_like_atoms'_initial-state_shifts_from_this_one_eV": [0.0, 0.17], "correction_for_the_hole's_images_already_included_eV": 2.49}}, {"line": "C 1s", "atom": "C4", "which_is": "C in C4H12NSi, bonded to 3 H and C", "atoms_like_it_with_itself": 2, "bond_lengths_ang": {"H": [1.09, 1.09, 1.09], "C": [1.53]}, "height_over_the_clean_face's_outermost_heavy_atom_ang": 3.3, "binding_energy_eV": {"r²SCAN": 289.32, "HSE06": 289.33, "PBEsol": 289.3}, "shifts": [{"from": "free SiH2(NEt2)2's C bonded to 3 H and C", "eV": {"r²SCAN": -0.89, "HSE06": -0.88, "PBEsol": -0.93}, "initial-state_part_in_r²SCAN_eV": -0.16, "final-state_part_in_r²SCAN_eV": -0.73}], "in_r²SCAN": {"bader_charge_without_and_with_the_hole_e": [0.0, -1.11], "species'_gain_of_bader_electrons_with_the_hole": 0.07, "correction_for_the_hole's_images_already_included_eV": 2.58}}, {"line": "N 1s", "atom": "N5", "which_is": "surface N bonded to H and Si, and to Si of the species", "atoms_like_it_with_itself": 1, "bond_lengths_ang": {"H": [1.02], "Si": [1.73], "species Si": [1.7]}, "hydrogen_bonds": ["donated to N, 2.03 Å from the H"], "height_over_the_clean_face's_outermost_heavy_atom_ang": 0.0, "binding_energy_eV": {"r²SCAN": 401.42, "HSE06": 401.42, "PBEsol": 401.49}, "shifts": [{"from": "the substrate's own line", "eV": {"r²SCAN": 1.0, "HSE06": 0.98, "PBEsol": 0.94}, "initial-state_part_in_r²SCAN_eV": 0.57, "final-state_part_in_r²SCAN_eV": 0.43}], "in_r²SCAN": {"bader_charge_without_and_with_the_hole_e": [-2.02, -1.59], "correction_for_the_hole's_images_already_included_eV": 2.18}}], "agreement_of_the_functionals": {"shifts_whose_sign_they_agree_on": 7, "shifts_whose_sign_they_disagree_on": 0, "their_mean_span": "0.04 eV, or 3% of the shifts' mean size"}, "clean_face's_top_atoms'_binding_energies_in_r²SCAN_eV": ["N bonded to 2 H and Si, 0.0 Å deep: 402.16", "Si bonded to 4 N, 1.4 Å deep: 104.83", "N bonded to H and 2 Si, 1.5 Å deep: 400.95", "N bonded to 3 Si, 1.2 Å deep: 400.59", "Si bonded to 4 N, 2.9 Å deep: 104.71", "N bonded to 3 Si, 2.9 Å deep: 400.64"], "structure": {"about": "In Å, with z along the outward normal. The atoms with lines are numbered, and the rest of the species and the slab's nearest atoms follow.", "cell_ang": [[13.158, 0.0, 0.0], [-6.579, 11.395, 0.0], [0.0, 0.0, 23.0]], "atoms": ["Si1 0.00 0.00 0.00", "N2 -1.01 1.17 0.78", "C3 -2.45 0.96 0.87", "C4 -2.86 -0.22 1.75", "N5 -0.56 -0.47 -1.54", "H 1.34 0.65 -0.01", "H 0.15 -1.28 0.77", "C -0.66 3.47 1.68", "C -0.45 1.97 1.87", "H -0.18 3.82 0.77", "H -1.73 3.71 1.62", "H -0.25 4.03 2.53", "H 0.63 1.78 1.93", "H -0.86 1.65 2.83", "H -2.92 1.87 1.24", "H -2.85 0.82 -0.14", "H -2.45 -0.13 2.75", "H -2.50 -1.16 1.32", "H -3.95 -0.28 1.83", "H -0.72 -1.47 -1.66", "Si -0.98 0.41 -2.97", "H -3.74 -0.52 -1.47", "H 1.41 2.78 -0.72", "H -3.01 1.30 -2.39", "H -1.85 2.92 -0.75", "H 1.74 0.01 -2.34", "H 3.60 0.26 -1.39", "N -0.31 1.99 -2.81", "N -4.73 -0.70 -1.57", "N -2.67 0.62 -3.06", "H 0.47 -2.99 -2.40", "N -0.32 -2.89 -3.05", "N -2.34 3.26 -1.56", "N -0.56 -0.44 -4.43", "H -5.13 -1.05 -0.71", "N 1.83 3.13 -1.57", "N 2.07 0.65 -3.06", "H -2.98 4.01 -1.35", "H -0.72 6.20 -1.43", "H 0.42 4.67 -2.37", "Si 0.17 -2.01 -4.44", "Si 1.40 2.22 -2.98", "H 2.81 3.34 -1.45"]}, "run_times": ["the ground state of a slab in VASP, in PBEsol and then r²SCAN and then HSE06, with its answer to a field (176 atoms): 2,475 s on 16 vCPUs (AMD EPYC).", "a core hole of a slab in VASP, in PBEsol and then r²SCAN and then HSE06, 5 runs (176 atoms): 697 to 1,916 s each on 16 vCPUs (AMD EPYC, Intel Xeon)."]}